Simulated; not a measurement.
{"what": "The passage of one Na atom through monolayer 1H-MoSe₂ with a vacancy of one Mo and three of its Se neighbours (cut from the upper face).", "series": ["Metals through monolayer 1H-MoSe₂ with a vacancy of one Mo and three of its Se neighbours (cut from the upper face) (the metal changes)", "Na through openings in monolayer 1H-MoSe₂ (the opening changes)"], "method": "Plane-wave PAW DFT in our DFT code, with a smooth cutoff about 450 eV, Gaussian smearing of 0.01 eV, a dipole correction and a search for lower electronic states at each minimum and top. Structures, and every value that names no other method, are from r²SCAN+rVV10 on Γ alone, at its own lattice constant. The values of HSE06+rVV10, rev-vdW-DF2, RPBE are single points at those structures, and not their own minima or saddles. HSE06's rVV10 has our DFT code's own fitted damping. RPBE has no dispersion. Each value under energies includes the change that r²SCAN+rVV10 gave on a Γ-centred 3×3 k-mesh. The periodic cell is neutral, with one guest, and the sheet free-standing, with no substrate, metal film or field. Energies are static, with no zero-point or thermal terms, and with collinear spin and no spin–orbit coupling.", "search": "The learned potential PET-MAD-S 1.6 proposed the structures: it dropped the atom on up to ten spots of each face (or of one, where they're alike) and put it at 16 random places in the sheet, all within 2.5 Å of the defect's middle, and relaxed 13 ways through, of which 1 had its minima relaxed in DFT. The minima and tops given here were then relaxed in r²SCAN+rVV10, with every atom free and the cell fixed, the tops by a climbing elastic band. The atom was also dropped into the widest channel in r²SCAN+rVV10 itself. The path is the lowest over all those hops, which may be joined through copies by symmetry. Hops that looked far lower than the highest weren't climbed. No path was tried on which the atom stays behind in place of one of the sheet's, so a lower route may exist.", "lab_check": "The barriers are unchecked, as we found no measured one for a metal's passage through a known opening. Against related measurements, mostly on supported sheets or bulk crystals, r²SCAN+rVV10 missed two of our marks. Taking a top under the free atom's energy plus 0.3 eV as passable, it gave 4 of 5 reported outcomes (3 of them inferred with DFT's help), but not the only one that was blocked, Au at bilayer silica. For K on graphene it gave a binding 46% (0.46 eV) stronger, and a height just over 7% lower, than those on graphite, against marks of 25% and 7%. It met our marks on 6 bond lengths in graphene's holes (1.2% off on average; 4 are EXAFS fits of N-doped carbon powders) and on adatoms' sites and magnetism (5 of 6 right, but not Co's site).", "known_errors": "The search can miss a lower path or minimum. A second one, with other random starts and twice the effort, moved 5 of 58 random cases' barriers by over 0.1 eV: one down by 0.4 eV (53%), and four up by 8 to 14%. Another learned potential led DFT to a barrier over 0.1 eV lower in 2 of 27 (by 4 to 5%), and to such a deeper minimum in 1 of 28 (by 7% of its binding). Cells about twice as large moved 10 barriers by 0.05 eV on average (1.5% of their mean, but 45% of the smallest), and their binding energies by up to 7%, though the cases that depend most on the k-mesh weren't among them. In 4 cases VASP, on the same structures, differed by up to 0.02 eV in the barrier (at most 8%) and up to 0.13 eV in the binding energy (29% of that one).", "definitions": "A minimum counts if the guest has pulled none of the sheet's atoms from its place and lies within 3.3 Å of the defect's axis, or else only where no other was found. A landing is the lowest such one that an atom dropped from that side relaxed into, which can lie within the sheet, or at which the proposed paths stopped at over 2.2 Å from the middle on that side, if the way from there has the same top. A barrier is the path's top over that landing, so it leaves out the energy to get away again afterwards. The binding energy is the free atom's and the empty sheet's, less that of the deepest minimum that counts, which needn't lie on the path. A height is over the sheet's middle plane, as that lies about the atom. The solid metal is bcc Na.", "empty_sheet": {"cell": "Mo26Se51", "unstrained_lattice_constant_A": 3.304, "faces_are_alike": false, "widest_straight_channel_radius_to_the_nuclei_A": 1.8, "cell_moment_muB": {"r²SCAN+rVV10": 0.0, "HSE06+rVV10": 0.0, "rev-vdW-DF2": 0.0, "RPBE": 0.0}, "highest_filled_and_lowest_empty_level_from_the_upper_vacuum_eV": {"r²SCAN+rVV10": [-5.38, -4.5], "HSE06+rVV10": [-5.7, -4.41]}, "about": "This is the lowest form that was found from starts near the plain cut. One whose atoms have hopped to other sites could be lower.", "largest_move_as_the_opening_relaxed_A": 2.61, "rebuilt": "Its lowest form that was found, which is used here, has moved one Se from a height of -1.7 to 0.9 Å."}, "free_atom_moment_muB": {"r²SCAN+rVV10": 1.0, "HSE06+rVV10": 1.0, "rev-vdW-DF2": 1.0, "RPBE": 1.0}, "energies": {"barrier_from_above_eV": {"r²SCAN+rVV10": 1.21, "HSE06+rVV10": 1.02, "rev-vdW-DF2": 1.29, "RPBE": 1.25}, "barrier_from_below_eV": {"r²SCAN+rVV10": 1.16, "HSE06+rVV10": 0.99, "rev-vdW-DF2": 1.25, "RPBE": 1.21}, "binding_energy_eV": {"r²SCAN+rVV10": 2.41, "HSE06+rVV10": 2.42, "rev-vdW-DF2": 2.08, "RPBE": 1.87}, "top_over_the_free_atom_eV": {"r²SCAN+rVV10": -1.19, "HSE06+rVV10": -1.4, "rev-vdW-DF2": -0.79, "RPBE": -0.63}, "deepest_minimum_over_the_solid_metal_eV": {"r²SCAN+rVV10": -1.27}, "top_over_the_solid_metal_eV": {"r²SCAN+rVV10": -0.06}, "deepest_minimum_over_an_adatom_on_the_perfect_sheet_eV": {"r²SCAN+rVV10": -1.22, "HSE06+rVV10": -1.26, "rev-vdW-DF2": -1.21, "RPBE": -1.33}, "top_over_an_adatom_on_the_perfect_sheet_eV": {"r²SCAN+rVV10": -0.01, "HSE06+rVV10": -0.24, "rev-vdW-DF2": 0.08, "RPBE": -0.08}}, "agreement": {"barrier_from_above": "The 4 functionals span 0.27 eV (22% of r²SCAN+rVV10's value), and agree on the sign.", "binding_energy": "The 4 functionals span 0.55 eV (23% of r²SCAN+rVV10's value), and agree on the sign.", "top_over_the_free_atom": "The 4 functionals span 0.77 eV (65% of r²SCAN+rVV10's value), and agree on the sign."}, "rates": {"about": "log₁₀ of the passages a second of an atom at the upper landing, by Arrhenius's law with an assumed, and not calculated, attempt frequency of 10¹³ per second. It leaves out getting away on the far side, and the atom's leaving by easier ways.", "at_100_C": {"r²SCAN+rVV10": -3.3, "HSE06+rVV10": -0.8, "rev-vdW-DF2": -4.4, "RPBE": -3.9, "spread_in_decades": 3.6}, "at_400_C": {"r²SCAN+rVV10": 3.9, "HSE06+rVV10": 5.4, "rev-vdW-DF2": 3.3, "RPBE": 3.6, "spread_in_decades": 2.0}}, "landing_from_above": {"height_A": 2.47, "nearest_neighbours_A": {"Se": [3.05, 3.16], "Mo": [3.25, 3.29]}, "guest_hirshfeld_moment_muB": 0.01, "guest_bader_charge_e": 0.88, "largest_move_of_a_sheet_atom_A": 0.42, "cell_moment_muB": {"r²SCAN+rVV10": 1.0, "HSE06+rVV10": 1.0, "rev-vdW-DF2": 1.0, "RPBE": 1.0}, "highest_filled_and_lowest_empty_level_from_the_upper_vacuum_eV": {"r²SCAN+rVV10": [-4.82, -4.28], "HSE06+rVV10": [-5.17, -4.16]}}, "landing_from_below": {"height_A": -2.75, "nearest_neighbours_A": {"Se": [3.0, 3.04], "Mo": [3.29, 3.35]}, "guest_hirshfeld_moment_muB": 0.01, "guest_bader_charge_e": 0.88, "largest_move_of_a_sheet_atom_A": 0.31, "cell_moment_muB": {"r²SCAN+rVV10": 1.0, "HSE06+rVV10": 1.0, "rev-vdW-DF2": 1.0, "RPBE": 1.0}, "highest_filled_and_lowest_empty_level_from_the_upper_vacuum_eV": {"r²SCAN+rVV10": [-5.08, -4.67], "HSE06+rVV10": [-5.4, -4.54]}}, "top_of_the_path": {"height_A": -0.49, "nearest_neighbours_A": {"Se": [2.63, 2.65, 2.65], "Mo": [3.19, 3.24]}, "guest_hirshfeld_moment_muB": 0.0, "guest_bader_charge_e": 0.81, "largest_move_of_a_sheet_atom_A": 0.93, "cell_moment_muB": {"r²SCAN+rVV10": 1.0, "HSE06+rVV10": 1.0, "rev-vdW-DF2": 1.0, "RPBE": 1.0}, "highest_filled_and_lowest_empty_level_from_the_upper_vacuum_eV": {"r²SCAN+rVV10": [-5.27, -4.92], "HSE06+rVV10": [-5.56, -4.76]}, "energy_of_bending_the_sheet_alone_eV": 1.22}, "path": {"about": "From above to below, in r²SCAN+rVV10, without the finer mesh. Energies count from the landing from above, and the images' include the smearing's entropy.", "steps": [{"minimum_eV": 0.0, "height_A": 2.47, "nearest_neighbours_A": {"Se": [3.05, 3.16], "Mo": [3.25, 3.29]}}, {"hop": "climbed", "top_eV": 1.21, "images_height_A": [2.47, 2.02, 1.45, 0.85, 0.31, -0.49, -1.42, -2.19, -2.75], "images_eV": [0.0, 0.11, 0.3, 0.54, 0.9, 1.21, 0.92, 0.34, 0.06], "images_cell_moment_muB": [1.0, 1.0, 1.0, 1.0, 1.0, 1.0, 1.0, 1.0, 1.0]}, {"minimum_eV": 0.06, "height_A": -2.75, "nearest_neighbours_A": {"Se": [3.0, 3.04], "Mo": [3.29, 3.35]}}], "crosses_this_far_from_the_axis_A": 0.3}, "structures": {"about": "Cartesian positions in Å, from r²SCAN+rVV10, of the guest and of 24 of the sheet's atoms about its way.", "cell": [[14.866, 8.583, 0.0], [-14.866, 8.583, 0.0], [0.0, 0.0, 17.0]], "empty": ["Mo 3.38 0.04 -0.09", "Se 4.93 -0.96 1.61", "Se 4.98 -0.91 -1.74", "Se -3.30 1.85 1.64", "Se -3.29 1.95 -1.73", "Se 1.49 -0.78 -1.33", "Mo -1.69 2.83 -0.02", "Se 0.00 1.38 0.90", "Se -1.67 4.69 1.64", "Se -1.63 4.73 -1.67", "Mo 1.69 2.83 -0.02", "Se 3.30 1.85 1.64", "Se 3.29 1.95 -1.73", "Se 1.67 4.68 1.64", "Se 1.63 4.73 -1.67", "Mo -1.67 -2.89 -0.21", "Se 0.00 -3.60 1.54", "Se 0.00 -3.84 -1.81", "Mo 1.67 -2.88 -0.21", "Se 3.24 -3.75 1.56", "Se -3.24 -3.75 1.56", "Se -4.93 -0.96 1.61", "Mo -3.38 0.04 -0.09", "Se -1.49 -0.77 -1.32"], "landing_from_above": ["Na 1.53 -0.87 2.38", "Mo 3.35 -0.09 -0.20", "Se 4.91 -1.00 1.57", "Se 5.03 -0.95 -1.79", "Se -3.32 1.85 1.67", "Se -3.27 1.94 -1.70", "Se 1.64 -0.88 -1.71", "Mo -1.70 2.82 0.02", "Se 0.01 1.41 1.04", "Se -1.67 4.70 1.66", "Se -1.63 4.72 -1.64", "Mo 1.63 2.88 0.02", "Se 3.25 1.75 1.58", "Se 3.22 1.94 -1.71", "Se 1.66 4.71 1.68", "Se 1.61 4.74 -1.67", "Mo -1.73 -2.84 -0.19", "Se 0.03 -3.51 1.50", "Se 0.00 -3.78 -1.80", "Mo 1.77 -2.82 -0.26", "Se 3.29 -3.72 1.55", "Se -3.27 -3.75 1.59", "Se -4.93 -0.97 1.63", "Mo -3.36 0.04 -0.06", "Se -1.38 -0.72 -1.20"], "landing_from_below": ["Na 0.07 1.55 -2.55", "Mo 3.38 -0.04 -0.15", "Se 4.91 -0.98 1.59", "Se 5.01 -0.94 -1.78", "Se -3.29 1.83 1.65", "Se -3.21 1.95 -1.70", "Se 1.58 -0.85 -1.54", "Mo -1.62 2.85 0.04", "Se 0.01 1.47 1.19", "Se -1.67 4.72 1.67", "Se -1.60 4.74 -1.65", "Mo 1.58 2.90 0.05", "Se 3.27 1.79 1.60", "Se 3.18 1.96 -1.69", "Se 1.67 4.74 1.69", "Se 1.60 4.76 -1.65", "Mo -1.66 -2.89 -0.21", "Se 0.02 -3.59 1.52", "Se -0.01 -3.85 -1.84", "Mo 1.67 -2.89 -0.24", "Se 3.25 -3.74 1.53", "Se -3.24 -3.75 1.55", "Se -4.93 -0.97 1.62", "Mo -3.37 0.02 -0.08", "Se -1.46 -0.76 -1.31"], "top_of_the_path": ["Na 0.07 0.28 -0.43", "Mo 3.44 -0.13 -0.24", "Se 4.92 -1.03 1.56", "Se 5.10 -0.98 -1.83", "Se -3.28 1.73 1.61", "Se -3.11 1.98 -1.62", "Se 1.85 -1.03 -1.90", "Mo -1.58 3.00 0.19", "Se -0.01 1.86 1.69", "Se -1.70 4.84 1.82", "Se -1.57 4.77 -1.56", "Mo 1.56 3.01 0.22", "Se 3.26 1.70 1.59", "Se 3.07 1.97 -1.61", "Se 1.69 4.86 1.83", "Se 1.56 4.77 -1.55", "Mo -1.81 -2.91 -0.34", "Se 0.01 -3.46 1.36", "Se 0.00 -3.82 -1.89", "Mo 1.82 -2.91 -0.36", "Se 3.29 -3.73 1.51", "Se -3.28 -3.73 1.52", "Se -4.92 -1.02 1.57", "Mo -3.42 -0.09 -0.20", "Se -1.78 -0.98 -1.81"]}, "run_times": ["relaxation with r²SCAN+rVV10 in our DFT code (3 atoms): 7 s on 8 vCPUs (AMD EPYC).", "starting structures, relaxed by the learned potential PET-MAD-S 1.6 (77 atoms): 65 s on 4 vCPUs (AMD EPYC).", "r²SCAN+rVV10 relaxations in our DFT code, with searches for lower electronic states, 32 runs (77 to 78 atoms): 201 to 1,916 s each on 16 vCPUs (AMD EPYC, Intel Xeon, Intel Xeon 6975P-C).", "a search for resting places and paths, by the learned potential PET-MAD-S 1.6 (78 atoms): 559 s on 8 vCPUs (Intel Xeon).", "r²SCAN+rVV10 climbing elastic band in our DFT code, with a search for lower electronic states at its top (78 atoms): 5,191 s on 16 vCPUs (Intel Xeon).", "single points in our DFT code, with searches for lower electronic states, by r²SCAN+rVV10, rev-vdW-DF2, RPBE, 5 runs (1 to 78 atoms): 30 to 4,225 s each on 16 vCPUs (AMD EPYC, AMD EPYC 9755, Intel Xeon).", "HSE06+rVV10 single point in our DFT code, started from r²SCAN+rVV10's, with searches for lower electronic states, 3 runs (78 atoms): 118 to 147 s each on one H100.", "single points in our DFT code, with searches for lower electronic states, by r²SCAN+rVV10 (77 atoms): 731 s on 16 vCPUs (Intel Xeon).", "HSE06+rVV10 single point in our DFT code, started from r²SCAN+rVV10's, with searches for lower electronic states, 2 runs (1 to 77 atoms): 17 to 182 s each on one H200.", "r²SCAN+rVV10 relaxation of the solid metal in our DFT code (1 atoms): 9 s on 8 vCPUs (AMD EPYC)."]}